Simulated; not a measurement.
{"formula": "CaTiF5", "space_group": "C2/c", "property": "orbital make-up of the electronic states", "method": {"name": "r²SCAN+U (U = 1.4 eV on Ti), with Löwdin's projections of the states", "program": "our DFT code", "known_error": "In our tests on eleven compounds of Cr to Ni, VASP's U, which acts on other orbitals than our DFT code's, gave the d states 1 to 9 points more of the valence edge, in one made the lowest empty state another band's, and moved the d states' centre up by up to 0.4 eV and the anion's p down by up to 0.6 in the five where those were compared, while another choice of orbitals often changes a share by 10 to 60% of itself."}, "notes": ["Our DFT code projects the states on free atoms' orbitals, made orthogonal by Löwdin's method, and our own script averages over energy, so counts and shares are approximate.", "A shell's centre is the mean energy of the middle 80% of its filled states, over all its element's atoms, and its marks are the means around their 10% and 90% points. Its count includes its share of the bonds, so a formally empty shell has one too.", "What a shell has below the lowest energy that is counted, as in the 2s bands of N, O and F, is left out, so its count can be short.", "Energies are from the valence-band top, and states are counted down to −12 eV. A shell may have gaps between its marks, so its centre is a mean and needn't be a level. Weight in a distant band can pull a mark far out, and the centre too.", "The U lowers the filled states of the shell that it acts on and raises the empty ones, so these figures depend on its size.", "The shares of the highest filled and the lowest empty state are means over any states that are degenerate with them. Those within 0.3 eV can differ, since a flatter band nearby can outweigh that state.", "The rest of the states lies in shells that aren't named, such as most elements' outer s, or in no orbital, as between the atoms. Most metals' empty p shells aren't projected on, so their neighbours' counts and shares take in part of that weight.", "The empty d shell of Ca is projected on for the shares, and not for the counts.", "The d shell of Ca is wide enough to take in part of the neighbours' states, so its weight in the filled states can be too high.", "The remaining notes are on the crystal's structure and ground state.", "In our tests on five chlorides and bromides, the gap in r²SCAN with a U was up to 1.5 eV too narrow. We have tested no fluoride, whose gap may be several eV too narrow.", "r²SCAN+U can choose the wrong magnetic order, or give one to a crystal that really has none.", "A U can give moments to a compound with one d electron that really has none, as it does the metal SrVO₃, and VO₂, whose ions really pair."], "caution": "The crystal's structure or ground state is in some doubt; see the notes after the results.", "values": {"filled_shells": {"Ti 3d": {"electrons_per_atom": 1.9, "centre_eV": -3.51, "lower_mark_eV": -7.0, "upper_mark_eV": 0.0}, "F 2p": {"electrons_per_atom": 5.7, "centre_eV": -5.54, "lower_mark_eV": -6.8, "upper_mark_eV": -4.6}}, "shares_within_0.3_eV_of_the_valence_band_top_percent": {"Ti 3d": 87, "F 2p": 10, "the rest": 2}, "shares_within_0.3_eV_of_the_conduction_band_bottom_percent": {"Ti 3d": 89, "F 2p": 8, "Ca 3d": 1, "the rest": 2}, "shares_of_the_highest_filled_state_percent": {"Ti 3d": 84, "F 2p": 13, "the rest": 2}, "shares_of_the_lowest_empty_state_percent": {"Ti 3d": 91, "F 2p": 7, "Ca 3d": 1, "the rest": 1}, "other_spins_edge_below_the_valence_band_top_eV": 4.16, "other_spins_edge_above_the_conduction_band_bottom_eV": 0.67, "top_and_bottom_have_opposite_spins": false}, "structure": {"cell": {"a": 9.09, "b": 6.614, "c": 7.679, "beta": 114.9}, "sites": [["Ca", "4e", 0, 0.4579, 0.25], ["Ti", "4a", 0, 0, 0], ["F", "4e", 0, 0.0966, 0.25], ["F", "8f", 0.0115, 0.3013, 0.9688], ["F", "8f", 0.2295, 0.0211, 0.6192]], "relaxed_in": "r²SCAN+U (U = 1.4 eV on Ti)", "starting_structure": "a measured one from the Crystallography Open Database"}, "ground_state": {"method": "r²SCAN+U", "program": "our DFT code", "energy_above_hull_meV_per_atom": 0, "magnetic_order": "ferromagnetic", "kind_of_order_is_decided_in_this_method": false}, "notes_on_the_results": {"notes": ["The remaining notes are on the crystal's structure and ground state.", "The magnetic order is undecided, since the lowest states are too close to rank with confidence.", "The electrons with a U may settle in several states, and this is the lowest that a search found in this cell."]}, "run_times": {"this_property": ["Our DFT code, r²SCAN+U single point with density of states, 2 runs (14 atoms, 100 k-points, 968-point k-mesh for the density of states, spin-polarised): 31 to 83 s each on 16 vCPUs.", "Of these, the runs added for the analysis of the shells used 8.3 vCPU-minutes.", "Of these, the runs added for the analysis of the band edges used 22 vCPU-minutes."]}}